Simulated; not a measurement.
{"property": "binding energies and charge levels of a defect pair", "host": "cubic BN", "formula": "BN", "space_group": "F-43m", "defect": "C on a site of B next to Si on a site of B", "symbol": "C_B–Si_B", "method": "The defects' values and the gaps are calculated by DFT, and not measured. The main ones are the hybrid HSE06's, with PBE0's and r²SCAN's beside them where those were obtained. The program is the DFT code, a plane-wave PAW code, at 420 eV, with one mean-value k-point in each supercell. In every functional the cell is held at r²SCAN's lattice, and the host's sites and the distances between them are r²SCAN's. At each charge r²SCAN relaxed many starts in the small cell (sites, bonds made or broken, spins and random moves), and the best of those in the main cell. HSE06 then relaxed the best few at the charges that might be stable, with further starts where a carrier might settle on one atom. PBE0, whose gap is wider, relaxed HSE06's lowest states again. Charged cells have Kumagai and Oba's correction (Phys. Rev. B 89, 195205), by our own code, with the static permittivity. Band edges are the perfect crystal's in the same functional, a hybrid's from a coarse mesh plus r²SCAN's change to a fine one, and they aren't shifted to the measured gap. As a check of the size, r²SCAN's lowest structures were relaxed again in the large cell. There is no spin–orbit coupling, dispersion term or vibrational energy. Each run's spin is collinear and fixed. Open shells with no net spin were tried only on dangling bonds in a covalent crystal, or where some moments had turned over by themselves. Holes on separate anions were mostly tried only with parallel spins, so their net spin is undecided.", "known_error": "Against 60 measured levels of pairs, most of them in Si and none a deep one in an oxide, this method's HSE06 missed by 0.09 eV on average and by at most 0.42, so close levels or spins may be in the wrong order, and 14 of the 60 came out metastable or at or beyond a band's edge. Against 18 measured binding energies HSE06 missed by 0.21 eV on average and by at most 0.74, nearly always binding too strongly. Other functionals' values weren't checked against measurements. Levels in wide-gap oxides and nitrides are probably less sure, since they move with the share of exact exchange. The large cell moved about 95% of r²SCAN's levels and bindings by 0.09 eV or less, though it tends to move a layered host's further. Searching 61 defects again, with three times the random moves, found a lower state in HSE06 for 5 of them, by 0.2 to 0.5 eV, and at 7 of 183 stable charges.", "definitions": "The two parts are nearest neighbours of their kinds of site, and an interstitial lies beside its partner or on an atom beside it. A binding energy is the separate parts' energy less the pair's, so it's positive where they attract. At a fixed charge the parts share it in the cheapest way that their counted states allow, which may leave a hole (h⁺) or an electron (e⁻) to the crystal. At a given Fermi level each has its own stable charge, and electrons come and go at that level. A neutral defect is the lowest of its neutral state and its charged ones with their carriers given to the crystal, at the band's edge or self-trapped. Each charge has the lowest sites, shape and spin that were found for it, so a level may join states on unlike sites. Levels are thermodynamic. Stable charges, structures and unlabelled values are HSE06's. A level at or just beyond an edge is of a localised state, and may lie inside the real gap, above all where HSE06's is too narrow. Another functional's values are for the same charges, from its own valence band, and may lie outside its own gap. They're left out where no such state was obtained in it, or its lowest isn't counted. A state isn't counted if a carrier has over 30% of its weight spread on the far half of the atoms, so shallow, hydrogen-like levels are missing, and such a donor or acceptor shows as charged across the gap. Nor is one in which the host breaks down at an extreme charge, by joining its anions with more holes than the parts bring or by further atoms leaving their sites, though most that have a milder charge's shape do count, as do most pairs with v_O at +2. Such states weren't searched in full. A state's energy is its cell's less the perfect cell's, with its electrons exchanged at the valence band's top and no reservoir for its atoms. Its nearest atoms are in Å from its middle. An atom's moment is the spin in its share of the cell, which can be a neighbour's dangling bond's. A small v is a vacancy.", "notes_with_values_in_HSE06_unless_they_name_another_method": [], "band_gap_eV": {"HSE06": 5.79, "PBE0": 6.56, "r2SCAN": 5.0}, "binding_energies": {"at_fixed_charge": [{"reaction": "C_B(+1) + Si_B(+1) → C_B–Si_B(+2)", "binding_eV": {"HSE06": -0.82, "PBE0": -0.82, "r2SCAN": -0.81, "r2SCAN_in_the_large_cell": -0.82}}, {"reaction": "C_B(-1) + Si_B(+1) → C_B–Si_B(0)", "binding_eV": {"HSE06": 1.95, "PBE0": 1.95, "r2SCAN": 1.93, "r2SCAN_in_the_large_cell": 1.92}}], "by_fermi_level_in_HSE06": [{"fermi_level": "the valence band's top", "reaction": "C_B(+1) + Si_B(+1) → C_B–Si_B(+2)", "binding_eV": {"HSE06": -0.82}}, {"fermi_level": "mid-gap", "reaction": "C_B(+1) + Si_B(+1) → C_B–Si_B(+2)", "binding_eV": {"HSE06": -0.82}}, {"fermi_level": "the conduction band's bottom", "reaction": "C_B(-1) + Si_B(-1) → C_B–Si_B(0) + 2 e⁻", "binding_eV": {"HSE06": 1.82}}], "between_neutral_defects_in_HSE06": {"binding_eV": {"HSE06": 2.68}, "with_their_carriers_in_the_crystal": []}, "further_apart_in_r2SCAN": {"charge": 2, "about": "Some pairings beyond nearest neighbours, on the nearest pair's kinds of site, each relaxed once at its spin, with no search. A negative energy means that it's bound more strongly.", "pairings": [{"sites_apart_Å": 3.61, "energy_above_the_nearest_pair_eV": {"r2SCAN": -0.26}}]}}, "stable_charges_in_HSE06": [2, 0], "charge_transition_levels": [{"transition": "(+2/0)", "above_valence_band_eV": {"HSE06": 3.76, "PBE0": 4.14, "r2SCAN": 3.16, "r2SCAN_in_the_large_cell": 3.16}, "below_conduction_band_in_HSE06_eV": 2.03}], "levels_of_metastable_charges_between": [{"transition": "(+2/+1)", "above_valence_band_eV": {"HSE06": 4.1, "r2SCAN": 3.38}, "below_conduction_band_in_HSE06_eV": 1.69}, {"transition": "(+1/0)", "above_valence_band_eV": {"HSE06": 3.43, "r2SCAN": 2.93}, "below_conduction_band_in_HSE06_eV": 2.37}], "levels_at_or_just_beyond_an_edge_in_HSE06": [{"transition": "(0/-1)", "above_valence_band_eV": {"HSE06": 5.82, "PBE0": 6.2, "r2SCAN": 5.05, "r2SCAN_in_the_large_cell": 5.01}, "below_conduction_band_in_HSE06_eV": -0.02, "below_conduction_band_in_PBE0_eV": 0.36}], "parts_alone": {"C_B": {"stable_charges_in_HSE06": [1, -1], "charge_transition_levels": [{"transition": "(+1/-1)", "above_valence_band_eV": {"HSE06": 5.15, "PBE0": 5.53, "r2SCAN": 4.53, "r2SCAN_in_the_large_cell": 4.52}, "below_conduction_band_in_HSE06_eV": 0.65}], "levels_of_metastable_charges_between": [{"transition": "(+1/0)", "above_valence_band_eV": {"HSE06": 5.28, "PBE0": 5.66, "r2SCAN": 4.53, "r2SCAN_in_the_large_cell": 4.54}, "below_conduction_band_in_HSE06_eV": 0.52}, {"transition": "(0/-1)", "above_valence_band_eV": {"HSE06": 5.02, "PBE0": 5.39, "r2SCAN": 4.52, "r2SCAN_in_the_large_cell": 4.51}, "below_conduction_band_in_HSE06_eV": 0.77}]}, "Si_B": {"stable_charges_in_HSE06": [1, -1], "charge_transition_levels": [{"transition": "(+1/-1)", "above_valence_band_eV": {"HSE06": 5.73, "PBE0": 6.11, "r2SCAN": 5.1, "r2SCAN_in_the_large_cell": 5.09}, "below_conduction_band_in_HSE06_eV": 0.06}], "levels_of_metastable_charges_between": [{"transition": "(+1/0)", "above_valence_band_eV": {"HSE06": 5.76, "PBE0": 6.21, "r2SCAN": 5.07}, "below_conduction_band_in_HSE06_eV": 0.03}, {"transition": "(0/-1)", "above_valence_band_eV": {"HSE06": 5.7, "PBE0": 6.01, "r2SCAN": 5.12}, "below_conduction_band_in_HSE06_eV": 0.09}]}}, "states": [{"method": "HSE06", "charge": 2, "stable_for_fermi_levels_eV": [0.0, 3.76], "net_spin_μB": 0, "structure": "One C lies on a 4-fold site of B, with 4 N at 1.48 to 1.51 Å. One Si lies on a 4-fold site of B, with 4 N at 1.67 to 1.72 Å. Those two atoms are 2.62 Å apart.", "energy_eV": {"HSE06": -572.727}, "of_which_Kumagai_Oba_correction_eV": 1.182, "nearest_atoms": ["C 0.01 0.93 0.93", "Si -0.01 -0.93 -0.93", "N 0.87 1.78 1.78", "N 0.93 0.09 0.09", "N -0.86 1.77 0.03", "N -0.86 0.03 1.77", "N 0.98 -1.88 -1.88", "N -0.97 0.06 -1.89", "N -0.97 -1.89 0.06"]}, {"method": "HSE06", "charge": 1, "stable_for_fermi_levels_eV": null, "net_spin_μB": 1, "structure": "One C lies 0.36 Å from a 4-fold site of B, with 3 N at 1.45 Å. One Si lies on a 4-fold site of B, with 4 N at 1.63 to 1.69 Å. Those two atoms are 2.84 Å apart. Its largest moments, in μB, are 0.61 on C and 0.15 on N.", "energy_eV": {"HSE06": -568.623}, "of_which_Kumagai_Oba_correction_eV": 0.327}, {"method": "HSE06", "charge": 0, "stable_for_fermi_levels_eV": [3.76, 5.79], "net_spin_μB": 0, "structure": "One C lies 0.65 Å from a 4-fold site of B, with 3 N at 1.48 to 1.52 Å and 1 Si at 1.87 Å. One Si lies on a 4-fold site of B, with 4 N at 1.70 to 1.78 Å and 1 C at 1.87 Å. Those two atoms are 1.87 Å apart.", "energy_eV": {"HSE06": -565.197}, "of_which_Kumagai_Oba_correction_eV": 0, "nearest_atoms": ["C 0.12 0.66 -0.66", "Si -0.12 -0.66 0.66", "N 0.71 0.12 -1.90", "N 0.71 1.90 -0.12", "N -1.27 0.23 -0.23", "N 0.79 0.22 1.79", "N 0.79 -1.79 -0.22", "N -1.13 -1.69 1.69", "B 1.66 1.07 0.80", "B 1.66 -0.81 -1.07"], "next_state_found": {"method": "HSE06", "higher_by_eV": {"HSE06": 0.97}, "net_spin_μB": 0, "structure": "One C lies 0.66 Å from a 4-fold site of B, with 3 N at 1.47 to 1.48 Å. One Si lies on a 4-fold site of B, with 4 N at 1.61 to 1.70 Å. Those two atoms are 3.08 Å apart."}}, {"method": "HSE06", "charge": -1, "stable_for_fermi_levels_eV": null, "net_spin_μB": 1, "structure": "One C lies 0.71 Å from a 4-fold site of B, with 2 N at 1.44 Å and 1 Si at 1.86 Å. One Si lies 0.32 Å from a 4-fold site of B, with 4 N at 1.64 to 1.88 Å and 1 C at 1.86 Å. Those two atoms are 1.86 Å apart. Its largest moments, in μB, are 0.62 on C and 0.14 on N.", "energy_eV": {"HSE06": -559.381}, "of_which_Kumagai_Oba_correction_eV": 0.191}, {"method": "HSE06", "charge": -2, "stable_for_fermi_levels_eV": null, "net_spin_μB": 0, "structure": "One Si lies 0.35 Å from a 4-fold site of B, with 4 N at 1.63 to 1.90 Å and 1 C at 1.82 Å. One C lies 0.89 Å from a 4-fold site of B, with 2 N at 1.44 to 1.46 Å, 1 B at 1.56 Å and 1 Si at 1.82 Å. Those two atoms are 1.82 Å apart.", "energy_eV": {"HSE06": -553.01}, "of_which_Kumagai_Oba_correction_eV": 0.807}], "search": {"charges_tried": [-2, -1, 0, 1, 2, 3, 4], "r2SCAN_relaxations_in_the_small_cell": 324, "r2SCAN_relaxations_in_the_main_cell": 31, "HSE06_relaxations": 9}, "host_crystal": {"lattice": "relaxed in r²SCAN", "primitive_cell_Å": ["1.8048 -1.8048 0.0000", "-1.8048 0.0000 -1.8048", "1.8048 1.8048 0.0000"], "atoms_Å": ["B 0.0000 0.0000 0.0000", "N 0.9024 -0.9024 -0.9024"], "static_permittivity_in_r2SCAN_xx_yy_zz": [6.9, 6.9, 6.9], "supercells": {"small": {"atoms": 96, "nearest_image_Å": 8.8}, "main": {"atoms": 216, "nearest_image_Å": 10.8, "matrix": [[-3, 0, 3], [-3, 0, -3], [-3, -6, -3]], "k_point": [0.23, -0.23, -0.25]}, "large": {"atoms": 512, "nearest_image_Å": 14.4}}}, "run_times": ["search of many r²SCAN relaxations, four at a time, in the small cell, 11 runs (96 atoms): 349 to 585 s each on 16 vCPUs (AMD EPYC).", "r²SCAN relaxation, in the main cell, 33 runs: 24 to 190 s each on 8 vCPUs (AMD EPYC, Intel Xeon).", "HSE06 band edges, in the primitive cell (2 atoms): 5 s on 32 vCPUs (AMD EPYC).", "r²SCAN band edges, in the primitive cell, 2 runs (2 atoms): 6 to 28 s each on 32 vCPUs (AMD EPYC).", "HSE06 relaxation, in the main cell, 10 runs: 4 to 11 s each on one H100.", "r²SCAN relaxation, in the large cell, 4 runs: 4 to 8 s each on one H100.", "PBE0 relaxation, in the main cell, 4 runs: 4 to 6 s each on one H100.", "PBE0 band edges, in the primitive cell (2 atoms): 5 s on 32 vCPUs (AMD EPYC)."]}